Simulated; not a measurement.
{"formula": "Y2Co2In", "space_group": "Immm", "property": "Bader charges", "method": {"name": "r²SCAN, with Bader's analysis of the density", "program": "our DFT code", "known_error": "In our tests on over 100 crystals, our DFT code's and VASP's mean charges of an element differed by 0.01 e in the median, and by about 0.3 e at most, in perchlorates, where our DFT code's match a calculation with all the electrons."}, "notes": ["A Bader charge is not an oxidation state: in a salt it's usually smaller, and in an alloy it also counts how the atoms share the space.", "Our own script averages the atoms' charges, and gives any maximum of the density on a bond between two like atoms of a non-metal or metalloid to those atoms.", "Electrons between the atoms, as in an electride, count as an atom's unless the density has a maximum there.", "The remaining notes are on the crystal's structure and ground state.", "r²SCAN puts the magnetic metals Cr, Fe and Co too low in energy beside many of their compounds, so one that has been made can seem unstable, most of all where that element is among its competing phases.", "r²SCAN can give a metal moments that are too large, or that the real one lacks, and can choose the wrong order."], "caution": "The crystal's structure or ground state is in some doubt; see the notes after the results.", "values": {"mean_charges_e": {"Y": 1.53, "Co": -1.09, "In": -0.88}, "mean_basin_volumes_Å3": {"Y": 16.7, "Co": 21.1, "In": 27.5}}, "structure": {"cell": {"a": 4.278, "b": 5.71, "c": 8.437}, "sites": [["Y", "4i", 0, 0, 0.2953], ["Co", "4g", 0, 0.3072, 0], ["In", "2b", 0, 0.5, 0.5]], "relaxed_in": "r²SCAN", "starting_structure": "a guess, made by putting other elements into another crystal's structure, and relaxing or resizing it with learned potentials"}, "ground_state": {"method": "r²SCAN", "program": "our DFT code", "energy_above_hull_meV_per_atom": 98, "magnetic_order": "ferromagnetic", "kind_of_order_is_decided_in_this_method": false}, "notes_on_the_results": {"notes": ["The remaining notes are on the crystal's structure and ground state.", "Another structure of this formula, one built by analogy with a form of Y₂Ni₂In, in space group Cmmm, lies 85 meV per atom below the crystal.", "The magnetic order is undecided, since the lowest states are too close to rank with confidence."]}, "run_times": {"this_property": ["Our DFT code, r²SCAN single point with Bader charges (5 atoms, 1,024 k-points, spin-polarised): 2.4 min on 4 vCPUs (Intel Xeon)."]}}